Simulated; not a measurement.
{"fragment": "Cu(acac)", "formula": "CuC5H7O2", "covered_by": "O*, 20 in the cell, or 10.9 a nm²", "abbreviations": {"acac": "acetylacetonate, C5H7O2"}, "face": "θ-CuAl₂(001)", "about": "Part of a network of reactions for the thermal atomic layer deposition of CuAl2 on itself. The slab was cut from the crystal at rev-vdW-DF2's lattice (a = 6.044, c = 4.870 Å), and is 7.1 Å thick, with its lowest 55% of atoms held and Al outermost. In rev-vdW-DF2 it had the lowest surface energy of 29 endings of 9 low-index faces that aren't polar, each in its smallest cell, at chemical potentials midway between those of the film's equilibria with its two neighbouring solids. In rev-vdW-DF2's tests of this slab with Cl, CO and an adatom, a finer k-mesh than the energies' moved an energy of adsorption by up to 0.07 eV (5.8%), a wider cell (where the site was the same) by 0.02 eV (1.8%), and more held layers by 0.10 eV (8.0%), where the percentages are of those energies' mean size. The film is taken to be this form of the crystal, though it may grow in another, or be amorphous.", "method": "Plane-wave PAW DFT in our DFT code. rev-vdW-DF2 made the structures and vibrations, from starts that learned potentials proposed, and r²SCAN+rVV10, optB88-vdW and RPBE are single points on those structures. optB88-vdW is close kin to rev-vdW-DF2, so their agreement shows little. RPBE has no dispersion, so it binds large fragments too weakly, to the slab and to each other. A star marks what is adsorbed. Energies are electronic, with no zero-point energy unless they say so. PET-MAD ran with D3 dispersion. The slab is Al80Cu30, with its lowest 60 atoms held, in a cell of 1.83 nm² by 25 Å, with a dipole correction. Its k-mesh is 2×2 shifted for structures and 3×3 for energies, which are extrapolated from a Gaussian smearing of 0.2 eV. Each energy had a search for lower electronic states. rev-vdW-DF2's also tested for a magnet, and the other methods have spin only where it found one. In a bond or a structure the slab's atoms are marked (s) and the layer's (l), and z is from the slab's highest atom under the layer alone. Atoms count as bonded within 1.22 times the sum of their covalent radii plus 0.1 Å, and hollows of different stacking aren't told apart. Wavenumbers are with the slab held still, so by the reduced mass the stretch of a bond to one of its atoms is too low, by up to about half where that atom is much the lighter. The layer is held still too, so the stretch of a heavy atom's bond to one of its light atoms can be several times too low. The layer's copies are spectators, and whatever the equation names is added to them. Every structure has that same count, which stay whole on the slab but are arranged anew, and its energy is taken against the layer alone, as its own search arranged it, which needn't be the lowest way. What is added can squeeze the spectators into the rest of a small cell, which can cost more than on a wide face at this coverage. Only a metal atom that is added, bare or in a complex, may bond to spectators, and not if one of its ligands is their like. Any other bond to one counts as another species, and so as another step. Whether such a layer would form, or last at a process's temperature, isn't tested here.", "the_layer_alone_in_rev-vdW-DF2": {"copies_by_their_bonds": {"O to 3 Al": 16, "O to 2 Al and 1 Cu": 3, "O to 4 Al": 1}, "copies_under_a_slab_atom": 1, "it_rebuilds_the_face": "It moves atoms of the slab by up to about 1.0 Å."}, "known_errors": ["Against 9 binding energies of H, O and small molecules on Ru, Rh and Ir, derived from measurements, the mean absolute error was 0.33 eV (29% of the mean size) in rev-vdW-DF2, 0.49 (43%) in r²SCAN+rVV10, 0.33 (29%) in optB88-vdW and 0.29 (25%) in RPBE. In rev-vdW-DF2, all of them were too strong. RPBE's error is mostly that of NH₃ and two alkanes, which it binds too weakly or not at all. In rev-vdW-DF2, 7 differences between them of over 0.2 eV (0.61 on average) were 25% off, and 100% had the right sign. So rev-vdW-DF2 missed our pass mark (0.2 eV and 25%, with differences under 50% off and 85% right in sign). Trends between faces are barely tested. No measured case had a halogen, a precursor or a large ligand, or was on Mo or a compound.", "In all 26 whole reactions that were checked against tabulated enthalpies (of metal halides, carbonyls and RuO₄), all four methods put the way from the gaseous precursor to the film too far uphill, by a mean 1.6 to 1.9 eV a molecule (47% to 57% of the mean size). Their spread doesn't show this error, and how it's shared among the steps is unknown.", "That check is of clean faces. Among spectators only two values were checked, water's binding among O on Ru and CO's barrier to burning among O on Rh (with 0.44 of a layer, against the measured 0.5), and the mean absolute error was 0.18 eV (20% of the mean size) in rev-vdW-DF2, 0.33 (37%) in r²SCAN+rVV10, 0.18 (21%) in optB88-vdW and 0.27 (30%) in RPBE. These are too few for a pass.", "A lower arrangement may exist. A fragment that is no step's reactant has seldom had such a start.", "Of 161 random states and tops on covered faces, a search twice as long from another seed found one lower by over 0.1 eV for 29 (18%), by 1.12 eV at most, and only a higher one for 25. It found one for 1 of the 2 that had none.", "In 14 random cases with no spin in the narrower cells, VASP's r²SCAN+rVV10 gave the saddles' heights over their two ends within 0.008 eV of this program's on average (1.0% of their mean size), and 0.04 eV at worst."], "search": "The learned potential PET-MAD relaxed 66 starts, and then 32 changes to the lowest. Some were set aside, as one of the slab's atoms left its site (19 starts); it broke up (3 starts); two spectators came within bonding distance (2 starts). Another learned potential relaxed the lowest again. DFT relaxed 4 of the proposed structures.", "reaction": "Cu(solid) + 5 CH4(g) + 2 H2O(g) → Cu(acac)* + 8.5 H2(g)", "its_energy_eV": {"covered": {"r²SCAN+rVV10": 3.89, "optB88-vdW": 2.62, "RPBE": 6.05, "signs": "agree"}, "clean": {"rev-vdW-DF2": 3.2, "r²SCAN+rVV10": 3.87, "optB88-vdW": 2.75, "RPBE": 5.2}}, "rise_from_the_clean_face_eV": {"r²SCAN+rVV10": 0.03, "optB88-vdW": -0.13, "RPBE": 0.85, "signs": "differ"}, "in_rev-vdW-DF2": {"bonded": "Cu to 4 Al and 2 Cu; C to 1 Al; O to 2 Al; O to 1 Al", "bonded_on_the_clean_face": "Cu to 3 Al; O to 1 Al; C to 1 Al; O to 2 Al", "bonds_to_the_slab_Å": {"Cu1–Al(s)": [2.37, 2.43, 2.47, 2.69], "Cu1–Cu(s)": [2.5, 2.51], "C6–Al(s)": [2.04], "O7–Al(s)": [1.82, 1.84], "O15–Al(s)": [1.78]}, "own_bonds_Å": {"C2–C6": 1.53, "C6–O7": 1.51, "C6–C8": 1.51, "C8–C10": 1.39, "C10–C11": 1.5, "C10–O15": 1.33}, "bader_charge_e": -3.37, "bader_charges_e": {"Cu1": -1.02, "C2": 0.03, "C6": -0.18, "O7": -1.44, "C8": -0.16, "C10": 0.63, "C11": 0.02, "O15": -1.35}, "work_function_eV": {"the_layer_alone": 4.24, "with_it": 4.05}, "to_the_nearest_spectators_Å": ["O15–O(l) 2.68", "O15–O(l) 2.73", "O7–O(l) 2.85"]}, "notes": ["Some of the clean face's values are from a cell of another width."], "doubts": ["Some of these results are doubtful; see the notes after them."], "notes_on_the_results": {"doubts": ["Cu(acac)*, with the layer, moves an atom of the slab by about 1.6 Å, so it doesn't simply lie on the face as that was cut.", "In rev-vdW-DF2 2 of 4 starts of Cu(acac)* didn't stay as they were. The lowest of those moved an atom of the surface by 3.3 Å, 0.54 eV below the given state, which may be short-lived.", "Cu(acac)* on the clean face moves distant atoms of the slab by up to 0.51 Å, so its energy may include a change of the face itself."]}, "run_times": ["a search for a fragment's layers with the learned potential PET-MAD (145 atoms): 3,817 s on 16 vCPUs (AMD EPYC).", "anneals by molecular dynamics, and relaxations with a learned potential, and not DFT (130 atoms): 143 s on one shared H100.", "relaxations with a learned potential, and not DFT, 2 runs (130 to 145 atoms): 1 to 4 s each on one shared H100.", "rev-vdW-DF2 relaxation of a slab in our DFT code, 9 runs (130 to 145 atoms): 97 to 798 s each on 16 vCPUs (AMD EPYC, Intel Xeon).", "rev-vdW-DF2 single point on a slab in our DFT code, with a search for lower electronic states, 5 runs (130 to 145 atoms): 48 to 911 s each on 16 vCPUs (AMD EPYC, Intel Xeon).", "a search for a fragment's poses with the learned potential PET-MAD (125 atoms): 1,332 s on 16 vCPUs (Intel Xeon).", "a search for a fragment's poses among spectators with the learned potential PET-MAD (145 atoms): 1,198 s on 16 vCPUs (Intel Xeon).", "r²SCAN+rVV10 single point on a slab in our DFT code, with a search for lower electronic states, 2 runs (130 to 145 atoms): 410 to 498 s each on 16 vCPUs (Intel Xeon).", "optB88-vdW single point on a slab in our DFT code, with a search for lower electronic states, 2 runs (130 to 145 atoms): 164 to 195 s each on 16 vCPUs (Intel Xeon).", "RPBE single point on a slab in our DFT code, with a search for lower electronic states, 2 runs (130 to 145 atoms): 74 to 90 s each on 16 vCPUs (AMD EPYC).", "rev-vdW-DF2 force constants of an adsorbate by finite differences in our DFT code, 3 runs (145 atoms): 736 to 1,028 s each on 16 vCPUs (AMD EPYC)."]}